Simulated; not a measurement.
{"formula": "Mo(PO4)F", "space_group": "C2/m", "property": "Bader charges", "method": {"name": "r²SCAN+U (U = 2.7 eV on Mo), with Bader's analysis of the density", "program": "our DFT code", "known_error": "In our tests on over 100 crystals, our DFT code's and VASP's mean charges of an element differed by 0.01 e in the median, and by about 0.3 e at most, in perchlorates, where our DFT code's match a calculation with all the electrons."}, "notes": ["Sites are numbered by element in the order of the structure's list, and are given only where an element's atoms differ by 0.05 e or more.", "A Bader charge is not an oxidation state: in a salt it's usually smaller, and in an alloy it also counts how the atoms share the space.", "Our own script averages the atoms' charges, and gives any maximum of the density on a bond between two like atoms of a non-metal or metalloid to those atoms.", "The remaining notes are on the crystal's structure and ground state.", "The gap in r²SCAN+U may be too narrow, but a U on Mo or W can also open a gap in a crystal that is really a metal.", "r²SCAN+U can choose the wrong magnetic order, or give one to a crystal that really has none."], "caution": "The crystal's structure or ground state is in some doubt; see the notes after the results.", "values": {"mean_charges_e": {"Mo": 2.55, "P": 3.91, "O": -1.44, "F": -0.71}, "charges_of_unlike_sites_e": {"O1": -1.48, "O2": -1.44, "O3": -1.42}, "mean_basin_volumes_Å3": {"Mo": 10.9, "P": 2.8, "O": 15.7, "F": 13.9}}, "structure": {"cell": {"a": 8.286, "b": 6.354, "c": 7.863, "beta": 117.68}, "sites": [["Mo", "4i", 0.1833, 0, 0.2117], ["P", "4i", 0.3654, 0, 0.6941], ["O", "4i", 0.2188, 0, 0.4859], ["O", "4i", 0.444, 0, 0.2939], ["O", "8j", 0.1537, 0.3075, 0.1986], ["F", "4i", 0.0956, 0, 0.9131]], "relaxed_in": "r²SCAN+U (U = 2.7 eV on Mo)", "starting_structure": "a calculated one from the Alexandria database"}, "ground_state": {"method": "r²SCAN+U", "program": "our DFT code", "energy_above_hull_meV_per_atom": 26, "magnetic_order": "antiferromagnetic"}, "notes_on_the_results": {"notes": ["The remaining notes are on the crystal's structure and ground state.", "A U works against bonds between atoms of Mo or W, and favours moments in their place: in our tests with r²SCAN, it removed the pairs of MoO₂'s measured structure, and took the real La₂Mo₂O₇ from 9 to 67 meV per atom above the hull. Here such atoms have moments and lie near enough to bond, so those moments, the structure and any gap may be false, and the crystal may seem more stable than it is."]}, "run_times": {"this_property": ["Our DFT code, r²SCAN+U single point with Bader charges (14 atoms, 245 k-points, spin-polarised): 39 s on 16 vCPUs (AMD EPYC)."]}}